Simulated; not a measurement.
{"formula": "CuNiF4", "space_group": "Cmmm", "property": "band gap", "method": {"name": "HSE06, without phonons or spin–orbit coupling", "program": "dft", "known_error": "In our tests on 44 magnetic insulators of 3d metals, HSE06 missed the measured gap, mostly an edge of absorption, by 0.7 eV on average, and was usually too wide."}, "notes": ["The least direct gap is taken within one spin.", "HSE06 can hold up moments and open a false gap in a compound that is really a metal, as many with one d electron or a mixed valence are.", "Excitations within a partly filled d shell can absorb light far below this gap.", "Coordinates of k are in the reciprocal axes of the conventional cell.", "The remaining notes are on the crystal's structure and ground state.", "r²SCAN+U can choose the wrong magnetic order, or give one to a crystal that really has none."], "structure": {"cell": {"a": 6.375, "b": 6.592, "c": 3.17}, "sites": [["Cu", "2a", 0, 0, 0], ["Ni", "2c", 0.5, 0, 0.5], ["F", "4g", 0.2981, 0, 0], ["F", "4j", 0, 0.2029, 0.5]], "relaxed_in": "r²SCAN+U (U = 2.4 eV on Ni)", "starting_structure": "a calculated one from the Open Quantum Materials Database"}, "values": {"band_gap_eV": 3.67, "gap_type": "indirect, but nearly direct", "valence_top_at": "Γ", "conduction_bottom_at": "zone-boundary point k = (0, 1, 0)", "least_direct_gap_eV": 3.68, "least_direct_gap_at": "zone-boundary point k = (0, 1, 0)", "sizes_of_the_largest_moments_within_atomic_spheres_μB": {"Ni": 1.75, "Cu": 0.83}}, "ground_state": {"method": "r²SCAN+U", "program": "dft", "energy_above_hull_meV_per_atom": 28, "band_gap_eV": 0.44, "magnetic_order": "ferrimagnetic"}, "notes_on_the_results": {"notes": ["Both edges belong to the majority spin.", "The remaining notes are on the crystal's structure and ground state.", "The crystal's relaxation began in space group P2/m with 6 atoms in the primitive cell, and ended within 0.03 Å of the higher symmetry of space group Cmmm.", "Another structure of this formula, one built by analogy with a form of LiCoF₄, in space group P2_1/c, lies 21 meV per atom below the crystal."]}, "run_times": {"this_property": ["HSE06 single point with band energies (6 atoms, 128 k-points, bands at 3 k-points, spin-polarised): 17 s on 16 vCPUs (AMD EPYC)."]}}